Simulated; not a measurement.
{"formula": "TlGaTe2", "space_group": "I4/mcm", "property": "relaxed structure and ground state", "method": {"name": "BLYP", "program": "dft", "in_general": "The crystal is relaxed with density functional theory in a plane-wave PAW code, using BLYP, a GGA functional, with spin. DFT starts from a learned potential's guess (PET-MAD or PET-OMat) where that lies near the starting structure, and from the starting structure too where the guess goes far. A few collinear magnetic orders are tried wherever a moment survives, and the relaxation keeps the starting symmetry unless such an order lowers it. All this is at 0 K, for perfectly ordered crystals, without zero-point energy, spin–orbit coupling, a Hubbard U or long-range dispersion forces.", "caveats": ["Spin–orbit coupling, which is left out, may narrow or close this gap. In our tests on 202 insulators with thallium, pooled over methods from PBE and r²SCAN to hybrids and G₀W₀, it took 0.15 eV off the gap in the median, and up to 1.0."]}, "structure": {"cell": {"a": 9.072, "c": 7.148}, "sites": [["Tl", "4a", 0, 0, 0.25], ["Ga", "4b", 0, 0.5, 0.25], ["Te", "8h", 0.1605, 0.6605, 0]], "relaxed_in": "BLYP", "starting_structure": "a measured one from the Crystallography Open Database", "before_relaxation": {"space_group": "I4/mcm", "cell": {"a": 8.429, "c": 6.865}, "sites": [["Tl", "4a", 0, 0, 0.25], ["Ga", "4b", 0, 0.5, 0.25], ["Te", "8h", 0.17, 0.67, 0]]}}, "values": {"volume_Å3_per_atom": 36.77, "density_g_per_cm3": 5.98, "formation_energy_eV_per_atom": -0.403, "band_gap_eV": 0.73, "least_direct_gap_eV": 0.75, "magnetic_order": "none"}, "measured": ["Measured at an unlisted temperature: a = 8.429 Å and c = 6.865 Å (Müller et al., Zeitschrift für anorganische und allgemeine Chemie 398, 207, 1973; COD 1527851). The relaxed volume is 20.6% larger. In the measured cell, the relaxed fractional coordinates put every atom within 0.12 Å of its measured place."], "notes_on_the_results": {"notes": ["Relaxed TlGaTe₂: space group I4/mcm, 8 atoms in the primitive cell, 36.77 Å³ per atom, 5.98 g/cm³", "Neighbours: Tl has 2 Tl at 3.57 Å (180° apart). Ga has 4 Te at 2.73 Å [GaTe₄ tetrahedron, angles 98 to 115°]. Te has 2 Ga at 2.73 Å (82° apart). The shortest Ga–Ga distance is 3.57 Å.", "The strongest bonds, judged by their lengths, form chains, and the shortest contact between those is Tl–Te at 3.85 Å.", "Formation energy: −0.403 eV per atom, from hcp Tl (space group P6_3/mmc), α-Ga (space group Cmce) and trigonal Te (space group P3_121).", "Magnetism: no moments survive from a start with parallel spins.", "Band gap (BLYP): 0.73 eV, indirect, from a point near k = (0.29, 0.29, 0) to the zone-boundary point k = (1, 0, 0). The least direct gap is 0.75 eV, at the zone-boundary point k = (1, 0, 0). Spin–orbit coupling, which is left out, may narrow or close this gap. In our tests on 202 insulators with thallium, pooled over methods from PBE and r²SCAN to hybrids and G₀W₀, it took 0.15 eV off the gap in the median, and up to 1.0. Here k is in the reciprocal axes of the conventional cell."]}, "run_times": {"this_calculation": ["BLYP single point (8 atoms, 32 k-points, spin-polarised): 5 s on 4 vCPUs (AMD EPYC).", "BLYP relaxation, 2 runs (8 atoms): 10 s (160 k-points, 3 steps) and 11 s (96 k-points, 7 steps) on 4 vCPUs (AMD EPYC).", "BLYP single point with band energies, 2 runs (8 atoms, 96 k-points): 5 s (bands at 10 k-points) and 8 s (bands at 51 k-points) on 4 vCPUs (AMD EPYC).", "Together these used 2.6 vCPU-minutes."]}}